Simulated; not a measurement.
{"formula": "KSmGeSe4", "space_group": "P2_1", "property": "electric field gradients and quadrupole couplings", "method": {"name": "r²SCAN+rVV10", "program": "our DFT code", "known_error": "In our tests on 74 crystals, 83 quadrupole couplings of various elements lay typically 10% from the measured ones, and within 25% four times in five, though small ones can be far off."}, "notes": ["The gradients are for atoms at rest. Vzz is the tensor's principal value of largest size. A coupling is the size of eQVzz/h, for the isotope's tabulated quadrupole moment Q (Stone, IAEA, INDC(NDS)-0833, 2021). A site's number counts its element's sites in the structure's order.", "Any hyperfine field from the 4f moments of Sm is left out.", "The remaining notes are on the crystal's structure and ground state.", "Sm is calculated as trivalent, with its 4f electrons held in the core, so their moment and levels are left out. Its PAW file is pslibrary's, regenerated with an added f projector that was set by agreement with VASP.", "Sm's empty 4f level may really lie below the conduction band, and narrow the gap.", "The gap in r²SCAN+rVV10 is usually too narrow, unless a real 4f level lies inside it."], "caution": "Some of these results are doubtful; see the notes after them.", "structure": {"cell": {"a": 6.784, "b": 6.999, "c": 8.839, "beta": 107.94}, "sites": [["K", "2a", 0.249, 0, 0.4393], ["Sm", "2a", 0.2693, 0.0051, 0.9466], ["Ge", "2a", 0.2804, 0.472, 0.1801], ["Se", "2a", 0.0696, 0.4095, 0.9189], ["Se", "2a", 0.08, 0.4677, 0.3505], ["Se", "2a", 0.4651, 0.7302, 0.7702], ["Se", "2a", 0.4897, 0.7469, 0.2144]], "relaxed_in": "r²SCAN+rVV10", "starting_structure": "a measured one from the Crystallography Open Database"}, "values": {"sites": {"K": {"Vzz_1e21_V_per_m2": 0.85, "asymmetry": 0.25, "Vzz_axis": "at 53° to its shortest bond (to Se)", "isotope": "39K", "quadrupole_coupling_size_MHz": 1.23, "highest_NQR_line_MHz": 0.623}, "Sm": {"Vzz_1e21_V_per_m2": null}, "Ge": {"Vzz_1e21_V_per_m2": -2.15, "asymmetry": 0.84, "isotope": "73Ge", "quadrupole_coupling_size_MHz": 10.2, "highest_NQR_line_MHz": 1.6}, "Se1": {"Vzz_1e21_V_per_m2": 29.5, "asymmetry": 0.25}, "Se2": {"Vzz_1e21_V_per_m2": 34.6, "asymmetry": 0.19}, "Se3": {"Vzz_1e21_V_per_m2": 28.7, "asymmetry": 0.1}, "Se4": {"Vzz_1e21_V_per_m2": 30.7, "asymmetry": 0.06}}}, "ground_state": {"method": "r²SCAN+rVV10", "program": "our DFT code", "energy_above_hull_meV_per_atom": 0, "magnetic_order_without_4f_moments": "none"}, "notes_on_the_results": {"notes": ["In 10²¹ V/m², Vzz comes out as −6.93 (asymmetry 0.46) at Sm. That isn't given as a value, since the 4f electrons are frozen as a round shell, which leaves out their own gradient.", "Where the asymmetry is near 1, Vzz's sign and axis say little."]}, "run_times": {"this_property": ["Our DFT code, r²SCAN+rVV10 single point with electric field gradients (14 atoms, 96 k-points): 23 s on 16 vCPUs (AMD EPYC)."]}}